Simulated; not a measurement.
{"formula": "C14H9ClN4O2", "space_group": "P2_1", "property": "effective masses", "method": {"name": "r²SCAN+rVV10 without spin–orbit coupling or phonons, as the bare bands' conductivity masses, averaged over each edge's carriers at 300 K", "program": "The DFT code and BoltzTraP2 26.3.1"}, "notes": ["A carrier's mass is the harmonic mean over directions.", "The distance to the next band is the least at one k-point, among the states within 0.1 eV of the edge.", "A density-of-states mass gives the effective density of states at 300 K, and can lie under the conductivity mass where a band isn't parabolic.", "Values are capped at 50 mₑ. A heavier mass is only rough, and the interpolation's noise can make it far too light.", "The remaining notes are on the crystal's structure and ground state.", "In a crystal of molecules, the gap in r²SCAN+rVV10 was typically 35 to 45% narrower than by G₀W₀ in our tests."], "structure": {"cell": {"a": 7.533, "b": 6.809, "c": 12.357, "beta": 91.23}, "sites": [["C", "2a", 0.0252, -0.0019, 0.3747], ["C", "2a", 0.0855, 0.3951, 0.1375], ["C", "2a", 0.0751, 0.0728, 0.4755], ["C", "2a", 0.145, 0.393, 0.032], ["C", "2a", 0.152, 0.958, 0.2979], ["C", "2a", 0.1973, 0.4419, 0.2248], ["C", "2a", 0.2526, 0.1095, 0.5], ["C", "2a", 0.3222, 0.441, 0.0127], ["C", "2a", 0.3294, 0, 0.3201], ["C", "2a", 0.3733, 0.4885, 0.2048], ["C", "2a", 0.3775, 0.0769, 0.4212], ["C", "2a", 0.3892, 0.4359, 0.9032], ["C", "2a", 0.4351, 0.4892, 0.0999], ["C", "2a", 0.4503, 1.0005, 0.1351], ["H", "2a", -0.0253, 0.1036, 0.5346], ["H", "2a", 0.0562, 0.3538, 0.9654], ["H", "2a", 0.113, 0.4691, 0.6446], ["H", "2a", 0.1135, 0.8925, 0.221], ["H", "2a", 0.1479, 0.4394, 0.3065], ["H", "2a", 0.2956, 0.1687, 0.5777], ["H", "2a", 0.3382, 0.0741, 0.0979], ["H", "2a", 0.4626, 0.5214, 0.2722], ["H", "2a", 0.4269, 0.0231, 0.9139], ["O", "2a", 0.3623, 0.7337, 0.622], ["O", "2a", 0.3774, 0.5931, 0.465], ["N", "2a", 0.2945, 0.3583, 0.818], ["N", "2a", 0.3861, 0.3716, 0.7308], ["N", "2a", 0.4398, 0.6378, 0.5543], ["N", "2a", 0.4578, 0.9595, 0.2419], ["Cl", "2a", 0.1334, 0.8341, 0.8381]], "relaxed_in": "r²SCAN+rVV10", "starting_structure": "a measured one from the Crystallography Open Database"}, "values": {"electron_mass_mₑ": 20, "electron_masses_by_direction_mₑ": {"along b": 8.2, "at 12° from a": "over 50", "at 12° from the normal to the ab plane": "over 50"}, "electron_density_of_states_mass_mₑ": 12, "effective_density_of_conduction_states_at_300_K_per_cm3": 1e+21, "conduction_bottom_at": "Γ", "distance_to_the_next_conduction_band_eV": 0.0, "hole_mass_mₑ": 4.0, "hole_masses_by_direction_mₑ": {"along b": 2.1, "along a": 3.6, "along c": "over 50"}, "hole_density_of_states_mass_mₑ": 4.1, "effective_density_of_valence_states_at_300_K_per_cm3": 2.1e+20, "valence_top_at": "Γ", "distance_to_the_next_valence_band_eV": 0.21}, "ground_state": {"method": "r²SCAN+rVV10", "program": "dft", "energy_above_hull_meV_per_atom": 420, "magnetic_order": "none"}, "notes_on_the_results": {"notes": ["Electrons, whose edge lies at Γ: 8.20 mₑ along b, 79 at 12° from a and 85 at 12° from the normal to the ab plane, with a harmonic mean of 20.5. Their density-of-states mass, with all bands and valleys, is 11.9 mₑ. At the edge's own wavevector, the next band lies 0.20 eV higher. Among the states within 0.1 eV of the edge, that vertical distance falls to zero.", "Holes, whose edge lies at Γ: 2.13 mₑ along b, 3.60 along a and 620 along c, with a harmonic mean of 4.01. Their density-of-states mass, with all bands and valleys, is 4.08 mₑ. At the edge's own wavevector, the next band lies 0.35 eV lower. Among the states within 0.1 eV of the edge, that vertical distance falls to about 0.21 eV.", "The remaining notes are on the crystal's structure and ground state.", "Its volume ends 7% smaller than in the measured structure from which it began. The calculation leaves out thermal and zero-point expansion."], "on_the_method": {"known_error": "We have no test on crystals of molecules or on bands as narrow as its electrons' and holes', whose masses depend strongly on the functional, and whose real carriers often hop as small polarons."}}, "run_times": {"this_property": ["r²SCAN+rVV10 single point with band energies, 6 runs (60 atoms, 18 k-points): from 18 s (bands at 1 k-point) to 3.9 min (bands at 320 k-points) on 16 vCPUs (Intel Xeon), summing to 13 min.", "BoltzTraP2, band interpolation and Boltzmann transport (60 atoms, 4 bands, 280 irreducible k-points): 2 s on 4 vCPUs (AMD EPYC).", "Together these used 3.4 vCPU-hours."]}}